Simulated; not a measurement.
{"film": "amorphous InGaZnO₄ of low density (4.75 g/cm³)", "defect": "one added H", "method": "Plane-wave PAW DFT in VASP 6.6.1, with the potentials In_d, Ga_d_GW, Zn, O and H, at 450 eV, in a periodic amorphous cell of about 72 metal atoms, made self-consistent at the one k-point (¼, ¼, ¼). Each run begins with a rough one in PBEsol, which in a charged cell gives a BRMIX warning, as it starts from neutral atoms. Every run is a single point at a structure that r²SCAN relaxed in our DFT code, in a cell that a learned potential had quenched. A defect's structure is a minimum from a search about one site. It needn't be the lowest there, nor its charge the stable one. The cell has one defect for about 100 O, and a uniform background cancels any charge. Its O are matched to the perfect film's by the least movement, which also names any vacant site, and a distance from the defect is from the nearest of that site and its H. r²SCAN and LAK are meta-GGAs, and HSE06 is a screened hybrid. A quadrupole coupling, as NMR sees it, is C_Q = eQV_zz/h, where V_zz is the largest principal value in size of the electric field gradient at the nucleus, with the atoms at rest and no spin. η is that tensor's asymmetry, from 0 to 1, and near 1 the sign of C_Q means little. Q is 2.85783 for ²H, −25.58 for ¹⁷O, 772 for ¹¹⁵In, 107 for ⁷¹Ga and 122 for ⁶⁷Zn, in mb (Pyykkö, Mol. Phys. 116, 1328, 2018), the last good to 8%. The cores are frozen, so their polarisation is left out. The atoms described are any H, any hydroxyl's O, the nearest metal to any H on metal and, where electrons are trapped, the nearby metal or pair of metals whose spheres gain most s electrons in r²SCAN. Beside an H, those must also match the metals that hold the electrons in our DFT code. If that leaves no O or no metal, the most changed one is added, which is that within 4 Å whose 1s level the defect moves most, up or down. In, Ga and Zn count as bonded to O within 2.65, 2.35 and 2.5 Å, and to H within 2.45, 2.2 and 2.25, and H to O within 1.3.", "film's_making": "The film is modelled by 8 cubic, periodic and stoichiometric cells of 168 atoms, with no surface and no hydrogen of their own. A learned potential cooled each from a melt, at 10 K/ps from 1,900 to 700 K, in a swollen box that it then released, which left it less dense, with wider voids. r²SCAN relaxed the cells to zero pressure, though a cube keeps a shear stress of about 1 GPa, and aged them: it put a vacancy (neutral, and +2) or a proton at each O, or a hydride beside each metal atom, relaxed, undid that and relaxed again, and kept any form that was over 0.04 eV lower with no O–O or metal–metal bond. A wider search can still find lower ones. A sputtered or ALD film isn't made so, and its structure may differ.", "known_errors": "Against PySCF's r²SCAN with all electrons in 11 small molecules, the gradients at In, Ga and Zn were on average 10 to 12% too small with the usual potentials, and 2 to 4% with semicore ones, which free the next s and p shells. With either they were about 4% too small at O, and 3% too large at H. In four cells of amorphous InGaZnO₄, semicore potentials raised In's by 10%, Ga's by 9% and Zn's by 4%. No value here is corrected for that. In five defects' cells with the usual potentials, a cutoff of 600 eV or four k-points moved an element's in r²SCAN by under 1% on average. No larger cell was tried, and no second code has repeated a film.", "lab_check": "Against seven measured couplings of Zn, Ga and O in crystalline oxides and hydroxides, r²SCAN's median miss was 20%, which misses our bar of 15%, LAK's 20% and HSE06's 18%. r²SCAN's were 20 to 26% too small at three Ga, 43% at the one Zn, and up to 17% too large at three O. With semicore potentials, which we tried afterwards, its median miss was 18%. We found none at In or H, or in a film.", "series": "Quadrupole couplings: added H atoms in amorphous InGaZnO₄ of low density (4.75 g/cm³)", "cell": {"name": "cell 2, site 107", "atoms_with_no_defect": "In24 Ga24 Zn24 O96", "side_Å": 13.91, "film's_density_g/cm³": 4.75}, "charge": "+1", "hydrogen_is": "a hydroxyl", "atoms_within_4_Å_of_the_defect_or_described_below,_by_their_numbers_in_this_cell,_xyz_in_Å": "H 168: 0.00 0.00 0.00; O 151: 0.40 0.08 -0.89; O 137: 0.62 -1.41 1.49; Zn 67: -1.28 -0.58 -1.98; In 18: 1.86 -1.59 -0.43; Zn 61: 1.74 1.68 -0.83; O 107: -2.22 -1.23 -0.49; O 155: 3.14 -0.10 0.28; O 141: 0.33 -3.15 -0.62; Ga 29: -0.22 -3.05 1.13; O 82: 0.56 2.86 -1.79; O 167: 2.54 2.51 0.86; Ga 34: 1.53 -1.43 3.10; O 91: 1.73 -2.03 -2.66; In 7: -3.80 -0.59 0.66; O 84: -1.07 -2.14 -3.18; O 143: -1.33 0.59 -3.72", "nuclei": [{"nucleus": "²H of atom 168", "is": "a hydroxyl's H", "neighbours_(and_how_many_O_each_metal_has)": "nearest O at 0.975 and 2.14 Å; its O has Zn at 2.09 Å (4 O), Zn at 2.11 Å (4 O), In at 2.26 Å (6 O)", "C_Q_MHz": {"r²SCAN": 0.271, "LAK": 0.271, "HSE06": 0.273}, "η": {"r²SCAN": 0.02, "LAK": 0.02, "HSE06": 0.02}}, {"nucleus": "¹⁷O of atom 151", "is": "a hydroxyl's O", "neighbours_(and_how_many_O_each_metal_has)": "Zn at 2.09 Å (4 O), Zn at 2.11 Å (4 O), In at 2.26 Å (6 O); H at 0.975 Å", "from_the_defect_Å": 0.98, "in_the_perfect_film": "Zn at 1.85 Å (3 O), Zn at 1.91 Å (4 O), In at 2.08 Å (6 O)", "moved_from_there_Å": 0.43, "in_the_perfect_film_in_r²SCAN": {"C_Q_MHz": 5.76, "η": 0.37}, "C_Q_MHz": {"r²SCAN": -5.22, "LAK": -5.54, "HSE06": -5.21}, "η": {"r²SCAN": 0.45, "LAK": 0.4, "HSE06": 0.45}}, {"nucleus": "⁶⁷Zn of atom 61", "is": "the most changed metal within 4 Å", "neighbours": "O at 1.93, 1.98, 2.04 and 2.09 Å; nearest metal Ga at 2.99 Å", "from_the_defect_Å": 2.55, "in_the_perfect_film": "O at 1.91, 1.93, 2.00 and 2.09 Å; nearest metal Ga at 3.04 Å", "moved_from_there_Å": 0.1, "in_the_perfect_film_in_r²SCAN": {"C_Q_MHz": 13.9, "η": 0.69}, "C_Q_MHz": {"r²SCAN": -14.7, "LAK": -14.9, "HSE06": -15.0}, "η": {"r²SCAN": 0.32, "LAK": 0.31, "HSE06": 0.31}}], "other_atoms_within_4_Å": {"columns": "the atom (and its neighbours), its distance from the defect in Å, C_Q in MHz in the perfect film in r²SCAN, the same here in r²SCAN, LAK and HSE06, and η here in r²SCAN", "rows": ["O 137 (InGa2) 2.14 4.49 3.95 3.69 4.04 0.83", "Zn 67 (4 O, was 3 O) 2.43 51.0 -24.2 -24.5 -25.4 0.91", "In 18 (6 O) 2.48 296 260 258 272 0.19", "O 107 (InZn2) 2.59 5.29 4.74 4.39 4.94 0.43", "O 155 (In2Ga) 3.16 4.86 4.97 4.74 5.16 0.19", "O 141 (InGa2) 3.22 -4.90 -4.87 -4.61 -5.03 0.76", "Ga 29 (4 O) 3.26 23.6 21.7 21.5 22.4 0.53", "O 82 (InZn2) 3.42 5.74 5.75 5.14 5.97 0.88", "O 167 (InGaZn) 3.67 5.61 5.39 5.05 5.52 0.21", "Ga 34 (4 O) 3.75 15.0 13.3 13.2 13.7 0.36", "O 91 (InGa2) 3.77 5.43 5.89 5.53 6.11 0.46", "In 7 (5 O) 3.90 411 385 377 406 0.31", "O 84 (InGaZn) 3.98 4.37 3.45 3.19 3.54 0.84", "O 143 (In2GaZn, was In2Ga) 3.99 5.11 2.39 2.14 2.54 0.76"]}, "run_times": ["r²SCAN ground state, with core levels and field gradients, in VASP, 2 runs (168 to 169 atoms): 542 to 794 s each on 16 vCPUs (AMD EPYC, Intel Xeon).", "LAK ground state, with core levels and field gradients, in VASP (169 atoms): 1,244 s on 16 vCPUs (AMD EPYC).", "HSE06 ground state, with core levels and field gradients, in VASP (169 atoms): 2,026 s on 16 vCPUs (Intel Xeon)."]}